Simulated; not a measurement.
{"material": "amorphous Si₅₁N₃₆H₁₃ at 2.370 g/cm³", "family": "covalent amorphous films", "design": {"base": "Si", "second": "N", "second_percent": 36, "third": "H", "third_percent": 13, "fourth": null, "fourth_percent": 0, "packing": 89}, "nominal_atomic_percent": {"H": 13.0, "N": 36.0, "Si": 51.0}, "method": "One cell of this glass, which learned potentials quenched from the melt and DFT then relaxed. One cell's values scatter about the glass's. Springs hindered gas molecules from forming while it was hot, and where there is Si they also hinder any O from bonding to C or H. The density is an input. So fast a quench leaves far more dangling bonds than a real film has, and the composition may really crystallise or unmix. VASP then calculated the cells in r²SCAN+rVV10 at one k-point, without spin. A cell counts as relaxed if no force is over 0.15 eV/Å. A learned potential proposes how the ions follow a strain or a field, and directions in which it slides are pinned. That can leave one cell's modulus a fifth too high. The moduli are Voigt's averages, an upper bound. Neighbours are counted within 0.4 Å of the sum of their covalent radii but not across four-membered rings, and their means are over the atoms other than hydrogen. The mean bond length averages each kind of bond's median, and leaves out bonds to hydrogen. The formation energy is from the elements' crystals and molecules, whose runs had their own cutoff and k-meshes, with no correction. The electrons' responses are plain r²SCAN's. The spectrum is of independent electrons on a finer mesh, with the empty bands raised by HSE06's shift. The index is at 633 nm, from ε∞ in a finite field, with that spectrum's dispersion. A defect's absorption can pull a cell's index below √ε∞.", "check_against_measurements": {"summary": "Against measurements on deposited films, at their measured densities, this method's mean error, and its root-mean-square error in a change, were: Young's modulus 15% high and 31% (9 cases, and 4 with no value); index 31% high and 76% (10 cases, and 7 with no value); dielectric constant κ 4% low and 23% (13 cases, and 1 with no value). Over amorphous materials of all sorts, they were 1% high and 2% for 50 bond lengths, and 1% high and 13% for 53 coordination numbers. The index did no better than predicting no change. No formation energy or thermal conductivity was compared.", "properties": {"Young's modulus": {"bar": "missed, with an error in a change of 31%, against a bar of 22% and 143% for predicting no change", "least_change_taken_as_resolved": "37%"}, "dielectric constant κ": {"bar": "missed, with an error in a change of 23%, against a bar of 15% and 40% for predicting no change", "least_change_taken_as_resolved": "27%"}, "mean bond length": {"bar": "missed, with an error in a change of 2.7% among films, against a bar of 2% and 22% for predicting no change", "least_change_taken_as_resolved": "4%"}, "mean coordination number": {"bar": "missed, with an error in a change of 13% (15% among films), against a bar of 10% and 69% for predicting no change", "least_change_taken_as_resolved": "17%"}}, "failed": {"refractive index": "an error in a change of 76%, against a bar of 3.5% and 18% for predicting no change"}}, "atoms_in_the_cell": {"H": 14, "N": 40, "Si": 57}, "density_g_per_cm3": 2.37, "youngs_modulus_gpa": 133.123, "mean_coordination": 3.567, "mean_bond_length_angstrom": 1.923, "formation_energy_ev_per_atom": -0.579, "pressure_gpa": -0.218, "bulk_modulus_gpa": 86.26, "shear_modulus_gpa": 53.558, "hse06_gap_between_levels_at_gamma_ev": 1.416, "failures": ["It gave no response to a field. Its ε∞ was very uneven or far too large, as a level in the gap can make it, and is left out."], "structure_from_the_learned_potential": {"cubic_cell_side_angstrom": 11.508, "positions_angstrom": {"H": [[1.121, 5.421, 1.138], [1.218, 5.06, 2.719], [2.97, 6.291, 0.455], [9.873, 2.6, 9.08], [5.283, 3.302, 4.039], [4.334, 4.858, 2.139], [6.673, 9.813, 10.238], [2.619, 9.783, 4.998], [5.424, 7.496, 4.492], [0.252, 9.547, 1.806], [9.382, 10.014, 5.165], [4.991, 7.117, 2.518], [2.366, 9.516, 2.388], [1.836, 3.785, 4.219]], "N": [[10.618, 7.741, 0.322], [7.485, 7.593, 5.989], [9.823, 1.351, 4.884], [7.403, 0.591, 6.029], [6.78, 5.112, 2.91], [10.326, 1.126, 2.103], [4.787, 11.348, 6.259], [10.099, 3.707, 6.306], [4.858, 3.968, 10.466], [10.458, 3.607, 3.433], [0.875, 1.372, 3.962], [6.698, 5.193, 9.299], [9.198, 9.901, 1.936], [4.86, 0.348, 3.402], [5.914, 6.065, 0.403], [8.263, 0.729, 0.516], [7.827, 7.926, 0.448], [9.614, 3.578, 9.174], [10.529, 10.423, 11.146], [7.546, 7.808, 8.827], [1.022, 2.179, 0.423], [8.977, 5.813, 10.501], [6.11, 2.384, 1.846], [8.885, 5.827, 7.553], [2.496, 10.758, 4.742], [7.753, 0.352, 3.276], [10.216, 3.579, 0.504], [3.106, 2.43, 2.408], [6.447, 9.862, 4.712], [8.942, 5.65, 4.675], [0.885, 4.695, 1.826], [10.415, 7.759, 5.991], [3.276, 1.856, 5.184], [7.758, 7.741, 3.232], [6.093, 1.314, 10.609], [6.411, 9.826, 2.042], [9.379, 5.82, 1.862], [6.579, 9.716, 7.543], [7.859, 3.002, 4.335], [7.565, 3.577, 11.345]], "Si": [[3.963, 10.481, 9.42], [8.22, 6.084, 3.166], [2.143, 10.797, 10.746], [9.119, 4.09, 10.764], [4.882, 0.24, 11.255], [3.22, 3.707, 10.727], [10.673, 9.538, 5.726], [1.61, 2.323, 8.416], [9.17, 6.819, 0.373], [10.829, 1.927, 0.554], [2.258, 2.4, 3.941], [5.458, 5.816, 2.034], [2.133, 3.239, 1.191], [10.475, 4.468, 1.94], [4.471, 0.644, 7.775], [6.315, 10.895, 3.345], [7.492, 9.541, 9.017], [2.922, 9.433, 1.016], [6.536, 3.43, 3.279], [2.582, 7.53, 11.198], [5.485, 4.044, 8.777], [6.729, 8.169, 4.567], [9.597, 0.38, 10.863], [8.048, 6.198, 9.023], [7.822, 8.86, 1.904], [2.057, 4.593, 8.86], [8.119, 1.297, 4.639], [9.045, 11.19, 8.767], [10.064, 4.607, 7.816], [3.891, 0.267, 4.876], [10.556, 9.379, 0.988], [4.595, 1.458, 2.02], [8.891, 0.132, 2.011], [10.803, 1.868, 3.563], [7.054, 2.006, 0.378], [9.319, 3.991, 4.746], [0.503, 7.663, 6.739], [8.963, 6.742, 6.057], [6.193, 1.798, 8.9], [6.506, 7.962, 7.369], [0.469, 0.852, 7.116], [3.851, 4.831, 7.346], [4.307, 7.997, 9.568], [3.386, 2.521, 6.8], [4.223, 7.301, 7.287], [0.298, 7.563, 10.498], [11.016, 10.438, 7.88], [6.37, 10.721, 6.191], [5.244, 9.639, 0.782], [6.124, 7.707, 11.31], [0.294, 6.073, 8.567], [2.054, 1.581, 10.601], [6.306, 4.737, 10.928], [0.205, 9.83, 9.975], [10.087, 1.974, 6.505], [8.057, 1.287, 7.513], [0.921, 11.405, 5.007]]}}, "structure_relaxed_by_dft": {"cubic_cell_side_angstrom": 11.508, "positions_angstrom": {"H": [[1.113, 5.399, 1.14], [1.22, 5.039, 2.728], [2.959, 6.288, 0.445], [9.975, 2.61, 9.13], [5.273, 3.312, 4.049], [4.35, 4.834, 2.163], [6.685, 9.837, 10.248], [2.62, 9.785, 4.941], [5.429, 7.482, 4.449], [0.266, 9.563, 1.809], [9.351, 9.968, 5.125], [4.981, 7.117, 2.527], [2.325, 9.512, 2.37], [1.842, 3.814, 4.231]], "N": [[10.614, 7.765, 0.301], [7.48, 7.581, 5.992], [9.816, 1.351, 4.873], [7.407, 0.574, 6.025], [6.798, 5.113, 2.904], [10.321, 1.136, 2.088], [4.804, 11.331, 6.246], [10.104, 3.69, 6.318], [4.847, 3.987, 10.45], [10.438, 3.6, 3.431], [0.871, 1.397, 3.98], [6.697, 5.196, 9.286], [9.198, 9.91, 1.931], [4.875, 0.348, 3.409], [5.912, 6.063, 0.41], [8.246, 0.724, 0.51], [7.825, 7.922, 0.457], [9.633, 3.567, 9.184], [10.501, 10.426, 11.128], [7.576, 7.82, 8.812], [1.015, 2.169, 0.395], [8.98, 5.814, 10.501], [6.114, 2.385, 1.849], [8.895, 5.82, 7.557], [2.502, 10.773, 4.724], [7.752, 0.356, 3.28], [10.207, 3.583, 0.513], [3.095, 2.409, 2.406], [6.462, 9.845, 4.716], [8.947, 5.644, 4.68], [0.878, 4.674, 1.833], [10.426, 7.746, 5.985], [3.277, 1.854, 5.207], [7.776, 7.734, 3.236], [6.084, 1.331, 10.589], [6.424, 9.814, 2.066], [9.402, 5.835, 1.864], [6.581, 9.7, 7.541], [7.85, 3.003, 4.355], [7.559, 3.583, 11.334]], "Si": [[3.979, 10.458, 9.422], [8.237, 6.081, 3.163], [2.154, 10.814, 10.728], [9.118, 4.091, 10.764], [4.939, 0.191, 11.267], [3.214, 3.738, 10.741], [10.662, 9.551, 5.705], [1.55, 2.361, 8.41], [9.177, 6.825, 0.369], [10.82, 1.934, 0.546], [2.264, 2.417, 3.96], [5.461, 5.812, 2.045], [2.139, 3.219, 1.175], [10.483, 4.472, 1.947], [4.483, 0.597, 7.772], [6.325, 10.889, 3.36], [7.481, 9.549, 9.019], [2.925, 9.446, 1.015], [6.532, 3.436, 3.289], [2.595, 7.535, 11.197], [5.476, 4.045, 8.761], [6.733, 8.155, 4.56], [9.573, 0.387, 10.86], [8.052, 6.202, 9.024], [7.83, 8.855, 1.914], [2.042, 4.603, 8.86], [8.116, 1.299, 4.643], [9.022, 11.207, 8.76], [10.083, 4.604, 7.824], [3.904, 0.267, 4.876], [10.56, 9.403, 0.989], [4.598, 1.445, 2.016], [8.881, 0.135, 2.013], [10.797, 1.869, 3.558], [7.044, 2.015, 0.366], [9.318, 3.981, 4.761], [0.485, 7.729, 6.809], [8.966, 6.739, 6.061], [6.182, 1.803, 8.879], [6.496, 7.942, 7.371], [0.456, 0.846, 7.13], [3.836, 4.808, 7.337], [4.337, 7.979, 9.568], [3.34, 2.46, 6.86], [4.212, 7.29, 7.269], [0.316, 7.603, 10.498], [10.98, 10.449, 7.855], [6.381, 10.703, 6.188], [5.259, 9.644, 0.809], [6.113, 7.711, 11.327], [0.295, 6.08, 8.601], [2.057, 1.59, 10.568], [6.302, 4.744, 10.923], [0.201, 9.877, 9.954], [10.078, 1.949, 6.505], [8.027, 1.294, 7.507], [0.937, 11.425, 5.019]]}}, "run_times": ["melt and quenches on learned NEPs in LAMMPS, and an anneal on PET-MAD-S 1.6, 6 runs (110 to 111 atoms): 6,051 to 6,250 s each on 4 vCPUs (AMD EPYC).", "r²SCAN+rVV10 relaxation in VASP, 6 runs (110 to 111 atoms): 471 to 884 s each on 16 vCPUs (AMD EPYC).", "r²SCAN response to a field in VASP, 4 runs (110 to 111 atoms): 1,207 to 2,341 s each on 16 vCPUs (AMD EPYC).", "r²SCAN response to a field in VASP (again, by damped steps, as the Born charges had missed their sum rule), 2 runs (110 to 111 atoms): 1,785 to 3,647 s each on 16 vCPUs (AMD EPYC, Intel Xeon).", "r²SCAN+rVV10 force constants in VASP, 4 runs (110 to 111 atoms): 450 to 1,320 s each on 16 vCPUs (AMD EPYC, Intel Xeon).", "r²SCAN+rVV10 elastic constants in VASP, 6 runs (110 to 111 atoms): 716 to 1,687 s each on 16 vCPUs (AMD EPYC, Intel Xeon).", "HSE06 levels in VASP, 4 runs (110 to 111 atoms): 104 to 165 s each on 16 vCPUs (AMD EPYC).", "r²SCAN optical spectrum in VASP, 4 runs (110 to 111 atoms): 524 to 802 s each on 16 vCPUs (AMD EPYC)."]}